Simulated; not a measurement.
{"formula": "BaIr2Ga2B", "space_group": "P4/mmm", "property": "relaxed structure and formation energy", "method": {"name": "r²SCAN", "program": "our DFT code", "known_error": "On alloys and other crystals with few anions or none in our tests, it missed measured formation enthalpies by 0.05 eV per atom and volumes by 1.5% on average. Its competing phases and elements may have used any of our builds. Put on one zero, their energies agreed within 0.13 meV per atom in nine of ten, but about one magnetic run in fifty ended in another state."}, "notes": ["A learned potential took the relaxation's first steps, and DFT finished it. No distortion of lower symmetry was looked for, except any that an order of spins or orbitals brings, so the crystal may be unstable against one.", "The values with spin–orbit coupling rest on a further run, with no atom moved. All the others leave it out. In our tests on six compounds, our DFT code and VASP differed by 0.01 eV per atom on average in the coupling's effect on the formation energy.", "The hull is built from a list of measured and predicted phases of these elements, in the same method. Most of those were relaxed by a learned potential and then loosely by DFT, which in a few left the potential's cell as it was.", "In our tests the cohesive energies of 22 transition metals missed by 0.4 eV per atom on average, and a compound carries its elements' errors in proportion.", "The states at the Fermi level are averaged over about 0.1 eV.", "Our list of phases has no other structure of this formula, so none was compared."], "structure": {"cell": {"a": 4.175, "c": 6.298}, "sites": [["Ba", "1a", 0, 0, 0], ["Ir", "2e", 0, 0.5, 0.5], ["Ga", "2h", 0.5, 0.5, 0.2479], ["B", "1b", 0, 0, 0.5]], "relaxed_in": "r²SCAN", "before_relaxation": {"source": "a calculated one from the Alexandria database", "space_group": "P4/mmm", "cell": {"a": 4.205, "c": 6.328}, "sites": [["Ba", "1a", 0, 0, 0], ["Ir", "2e", 0, 0.5, 0.5], ["Ga", "2h", 0.5, 0.5, 0.244], ["B", "1b", 0, 0, 0.5]]}}, "values": {"formation_energy_eV_per_atom": -0.529, "energy_above_hull_meV_per_atom": 82, "cohesive_energy_eV_per_atom": 5.22, "band_gap_eV": 0.0, "states_at_fermi_level_per_eV_per_atom": 0.41, "unenhanced_sommerfeld_coefficient_mJ_per_K2_per_mol_of_atoms": 0.97, "density_g_per_cm3": 10.16, "volume_Å3_per_atom": 18.3, "magnetic_order": "none", "formation_energy_with_spin_orbit_eV_per_atom": -0.513, "band_gap_with_spin_orbit_eV": 0.0, "states_at_fermi_level_with_spin_orbit_per_eV_per_atom": 0.49, "dimensions_of_bonding": 3, "is_polar": false, "nearest_neighbours_Å": {"Ir–B": 2.09, "Ir–Ga": 2.62, "Ba–B": 3.15}, "neighbours": {"Ba": "2 B at 3.15 Å, 8 Ga at 3.34 Å and 8 Ir at 3.78 Å", "Ir": "2 B at 2.09 Å (180° apart), 4 Ga at 2.62 Å, 4 Ir at 2.95 Å and 4 Ba at 3.78 Å", "Ga": "4 Ir at 2.62 Å, 2 Ga at 3.12 and 3.18 Å, 4 Ba at 3.34 Å and 4 B at 3.35 Å", "B": "4 Ir at 2.09 Å and 2 Ba at 3.15 Å [BIr₄Ba₂ octahedron]"}, "lowest_mixture_of_other_formulas": [{"formula": "BaIr2Ga3", "space_group": "Cmcm", "share_of_atoms": 0.607, "formation_energy_eV_per_atom": -0.632, "structure_is_from": "OQMD"}, {"formula": "BaIr2B2", "space_group": "I4/mmm", "share_of_atoms": 0.283, "formation_energy_eV_per_atom": -0.604, "structure_is_from": "the Materials Project"}, {"formula": "BaB6", "space_group": "Pm-3m", "share_of_atoms": 0.062, "formation_energy_eV_per_atom": -0.503, "structure_is_from": "the Materials Project"}, {"formula": "Ir3Ga5", "space_group": "P-4n2", "share_of_atoms": 0.048, "formation_energy_eV_per_atom": -0.517, "structure_is_from": "the Materials Project"}], "energy_above_that_mixture_meV_per_atom": 82}, "notes_on_the_results": {"notes": ["The formation energy is relative to bcc Ba, fcc Ir, α-Ga and α-rhombohedral B.", "No lower state came from starting with parallel spins."]}, "run_times": {"relaxation_and_ground_state": ["The learned potential PET-MAD, first guess at the structure, which DFT may not use (6 atoms): 11 s on 4 vCPUs (Intel Xeon).", "Our DFT code, r²SCAN single point, 5 runs (6 atoms): from 10 s (294 k-points, light settings) to 22 s (810 k-points) on 4 vCPUs (Intel Xeon), summing to 72 s.", "Our DFT code, r²SCAN relaxation (6 atoms, 384 k-points, 6 steps): 21 s on 4 vCPUs (Intel Xeon).", "Our DFT code, r²SCAN relaxation (6 atoms, 810 k-points, 5 steps): 23 s on 16 vCPUs (Intel Xeon).", "Our DFT code, r²SCAN single point with band energies (6 atoms, 392 k-points, bands at 193 k-points): 21 s on 4 vCPUs (Intel Xeon).", "Our DFT code, r²SCAN single point with density of states (6 atoms, 245 k-points, 1,960-point k-mesh for the density of states): 15 s on 4 vCPUs (Intel Xeon).", "Our DFT code, r²SCAN+SOC single point with density of states (6 atoms, 245 k-points, 1,960-point k-mesh for the density of states): 22 s on 16 vCPUs (Intel Xeon).", "Together these used 21 vCPU-minutes."]}}